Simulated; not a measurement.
{"formula": "C9H13N3O", "space_group": "P-1", "property": "orbital make-up of the electronic states", "method": {"name": "r²SCAN+rVV10, with Löwdin's projections of the states", "program": "our DFT code", "known_error": "In our tests on 61 crystals, our DFT code and VASP agreed within 0.05 eV on a centre and 1 point on a share nine times in ten, but another choice of orbitals often changes a share by 10 to 60% of itself, and typically moves a centre by 0.1 eV, or by 0.3 for an early metal's d and 0.7 for a metal's p."}, "notes": ["Our DFT code projects the states on free atoms' orbitals, made orthogonal by Löwdin's method, and our own script averages over energy, so counts and shares are approximate.", "A shell's centre is the mean energy of the middle 80% of its filled states, over all its element's atoms, and its marks are the means around their 10% and 90% points. Its count includes its share of the bonds, so a formally empty shell has one too.", "Energies are from the valence-band top, and states are counted down to −12 eV. A shell may have gaps between its marks, so its centre is a mean and needn't be a level. Weight in a distant band can pull a mark far out, and the centre too.", "The shares of the highest filled and the lowest empty state are means over any states that are degenerate with them. Those within 0.3 eV can differ, since a flatter band nearby can outweigh that state.", "The rest of the states lies in shells that aren't named, such as most elements' outer s, or in no orbital, as between the atoms.", "The remaining notes are on the crystal's structure and ground state.", "In a crystal of molecules, the gap in r²SCAN+rVV10 was typically 35 to 45% narrower than by G₀W₀ in our tests."], "caution": "Some of these results are doubtful; see the notes after them.", "values": {"filled_shells": {"C 2p": {"electrons_per_atom": 2.7, "centre_eV": -5.32, "lower_mark_eV": -9.5, "upper_mark_eV": -1.6}, "H 1s": {"electrons_per_atom": 0.6, "centre_eV": -6.32, "lower_mark_eV": -10.1, "upper_mark_eV": -3.4}, "O 2p": {"electrons_per_atom": 4.7, "centre_eV": -4.27, "lower_mark_eV": -8.0, "upper_mark_eV": -1.8}, "N 2p": {"electrons_per_atom": 3.7, "centre_eV": -6.04, "lower_mark_eV": -10.5, "upper_mark_eV": -1.2}}, "shares_within_0.3_eV_of_the_valence_band_top_percent": {"C 2p": 58, "N 2p": 33, "H 1s": 5, "O 2p": 2, "the rest": 3}, "shares_within_0.3_eV_of_the_conduction_band_bottom_percent": {"C 2p": 84, "H 1s": 3, "N 2p": 2, "O 2p": 1, "the rest": 10}, "shares_of_the_highest_filled_state_percent": {"C 2p": 55, "N 2p": 35, "H 1s": 5, "O 2p": 2, "the rest": 3}, "shares_of_the_lowest_empty_state_percent": {"C 2p": 83, "H 1s": 3, "N 2p": 2, "O 2p": 1, "the rest": 10}}, "structure": {"cell": {"a": 5.138, "b": 5.87, "c": 14.831, "alpha": 88.77, "beta": 84.01, "gamma": 83.89}, "sites": [["C", "2i", 0.005, 0.3459, 0.3949], ["C", "2i", 0.1247, 0.542, 0.3436], ["C", "2i", 0.222, 0.2449, 0.7365], ["C", "2i", 0.2247, 0.818, 0.0603], ["C", "2i", 0.2471, 0.4303, 0.7915], ["C", "2i", 0.3787, 0.0385, 0.7498], ["C", "2i", 0.4244, 0.4087, 0.8568], ["C", "2i", 0.417, 0.7945, 0.1303], ["C", "2i", 0.445, 0.979, 0.1853], ["H", "2i", -0.001, 0.1097, 0.6488], ["H", "2i", 0.0411, 0.917, 0.0863], ["H", "2i", 0.1305, 0.5933, 0.7837], ["H", "2i", 0.1763, 0.6511, 0.0402], ["H", "2i", 0.2231, 0.4733, 0.2792], ["H", "2i", 0.2393, 0.8954, 0.4982], ["H", "2i", 0.2804, 0.5918, 0.3815], ["H", "2i", 0.3028, 0.9064, -0.0008], ["H", "2i", 0.3307, 0.444, 0.5677], ["H", "2i", 0.3227, 0.1397, 0.1778], ["H", "2i", 0.3656, 0.8932, 0.7071], ["H", "2i", 0.4402, 0.5559, 0.8982], ["H", "2i", 0.5044, 0.8342, 0.5531], ["O", "2i", 0.1332, 0.1557, 0.403], ["N", "2i", 0.0589, 0.2597, 0.6672], ["N", "2i", 0.244, 0.6087, 0.5699], ["N", "2i", 0.3767, 0.7671, 0.515]], "relaxed_in": "r²SCAN+rVV10", "starting_structure": "a measured one from the Crystallography Open Database"}, "ground_state": {"method": "r²SCAN+rVV10", "program": "our DFT code", "energy_above_hull_meV_per_atom": 167, "magnetic_order": "none"}, "notes_on_the_results": {"notes": ["What a shell has below the lowest energy that is counted, as in the 2s bands of N, O and F, is left out, so its count can be short. That limit may run through a band here, so the marks and centres of H 1s and N 2p may depend on it.", "The remaining notes are on the crystal's structure and ground state.", "Its volume ends 5% smaller than in the measured structure from which it began. The calculation leaves out thermal and zero-point expansion."]}, "run_times": {"this_property": ["Our DFT code, r²SCAN+rVV10 single point with density of states (52 atoms, 75 k-points, 440-point k-mesh for the density of states): 78 s on 16 vCPUs (AMD EPYC)."]}}